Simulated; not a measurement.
{"formula": "LiPbWF8", "space_group": "I-4", "property": "magnetic ground state among collinear orders", "method": {"name": "r²SCAN+U (U = 3 eV on W)", "program": "dft", "known_error": "On oxides and halides with a U in our tests, it told rightly whether a magnet has a net moment or is an antiferromagnet in 158 of 184, missed measured ordered moments by 0.3 μB on average, and gave an order to 10 of 11 that really have none. Its competing phases and elements may have used any of our builds. Put on one zero, their energies agreed within 0.13 meV per atom in nine of ten, but about one magnetic run in fifty ended in another state."}, "notes": ["The moments are spins alone, and a site's is that within a sphere whose radius is about 0.4 of its atom's shortest bond. That holds only a third to three quarters of a 4d or 5d ion's spin.", "The values with spin–orbit coupling rest on a further run, with no atom moved and the spins started along c. All the others leave it out.", "The gap in r²SCAN+U may be too narrow, but a U on Mo or W can also open a gap in a crystal that is really a metal.", "The magnetic orders were compared without spin–orbit coupling, which is strong on W, and can change which is lowest.", "A U can give moments to a compound with one d electron that really has none, as it does the metal SrVO₃, and VO₂, whose ions really pair."], "caution": "Some of these results are doubtful; see the notes after them.", "values": {"magnetic_order": "ferromagnetic", "kind_of_order_is_decided_in_this_method": false, "net_moment_μB_per_formula_unit": 1.0, "magnetisation_T": 0.078, "site_moments_μB": {"W": 0.5}, "with_spin_orbit": {"sizes_of_spin_moments_μB": {"W": 0.5}, "net_spin_moment_μB_per_formula_unit": 0.99}, "without_it_on_the_same_k_points": {"sizes_of_spin_moments_μB": {"W": 0.5}, "net_spin_moment_μB_per_formula_unit": 1.0}, "list_of_orders": [{"order": "spins opposed in none of the W–W pairs at 5.10 Å and all at 6.75 Å", "energy_meV_per_magnetic_atom": -0.1}, {"order": "spins opposed in half of the W–W pairs at 5.10 Å and half at 6.75 Å", "energy_meV_per_magnetic_atom": 0.0}, {"order": "parallel spins", "energy_meV_per_magnetic_atom": 0}, {"order": "spins opposed in all of the W–W pairs at 5.10 Å and half at 6.75 Å", "energy_meV_per_magnetic_atom": 0.0}]}, "structure": {"cell": {"a": 5.104, "c": 11.41}, "sites": [["Li", "2a", 0, 0, 0], ["Pb", "2c", 0, 0.5, 0.25], ["W", "2b", 0, 0, 0.5], ["F", "8g", 0.132, 0.1955, 0.6375], ["F", "8g", 0.1906, 0.7124, 0.0607]], "relaxed_in": "r²SCAN+U (U = 3 eV on W)", "starting_structure": "a calculated one, made by putting other elements into a structure from the Materials Project or the Crystallography Open Database and relaxing it with the learned potential PET-OMat"}, "ground_state": {"method": "r²SCAN+U", "program": "dft", "energy_above_hull_meV_per_atom": 21}, "notes_on_the_results": {"notes": ["By their coarse meshes of k-points, the list's energies can be several meV off.", "The lowest orders that were compared lie within 1 meV per magnetic atom of each other, so in this method the crystal would order only below about 10 K, if at all, unless other pairs of spins couple more strongly.", "The magnetic order is undecided, since the lowest states are too close to rank with confidence. One of them has opposed spins and no net moment, and the values are for another.", "No state is clearly lower than this one, of those found from five collinear starts. The list's distances and energies, per W, are from rougher runs with fewer k-points, on the structure relaxed from parallel spins. With the full k-points, and relaxed only where that promised a gain, the best other state lies 0.1 meV per W lower. That is so slight that parallel spins are shown by convention. The gap depends on the order: in r²SCAN+U and on the same k-points, another state, with opposed spins and no net moment, has a gap that is 0.17 eV wider. The list leaves out the state without moments, which lies at +957.", "The electrons with a U may settle in several states, and this is the lowest that a search found in this cell."]}}